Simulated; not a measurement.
{"material": "YIn₃ on AlSb(001)", "family": "metallic compounds on III–V and II–VI semiconductors", "design": {"semiconductor": "AlSb", "face": "(001)", "contact": "YIn3"}, "name": "YIn₃ on AlSb(001)", "semiconductor": "AlSb", "semiconductor_face": "(001)", "contact": "YIn3", "contact_structure": "relaxed from COD 1539399", "contact_space_group": "Pm-3m", "spin": "none, so any magnetic order is left out", "terminating_element": null, "segregated_element": null, "method": "Periodic cells of alternating semiconductor and contact, each with two interfaces and its own orientation of the contact, which takes the strain. The learned potential PET-MAD chose each cell's endings and arrangement. Our DFT code then relaxed all but the semiconductor's middle in r²SCAN (PAW, 480 eV). A barrier joins r²SCAN's Fermi level to the bulk's HSE06 band edges through the electrostatic potential in that middle, with spin–orbit coupling in the valence edge. It and the interface energy are means of the cell's two interfaces. The interface energy is against the bulk semiconductor and the strained contact, whose strain energy is the learned potential's, at the chemical potentials given, which are in the middle of any range that is left free, and against the pure element for any added atoms. That with no reservoir has each cell at the potentials that favour it least, of those that the two crystals allow. A relaxation has settled once its forces are under 0.12 eV/Å and the next step promises under 0.03 eV, or once they are under 0.35 eV/Å and two steps have gained under 0.03 eV.", "check_against_measurements": {"summary": "This method failed its comparison with measurements on such contacts. Against 47 published barriers of cleanly laid contacts on III–V crystals, nearly all pure metals and two on an antimony-covered face, it was 0.30 eV off (root mean square), and 0.19 eV too low on average. The difference between two contacts on one crystal was 0.22 eV off, which is worse than the 0.17 eV of predicting none, though the difference between two semiconductors under one metal did beat that. These compounds, the ordered alloys and interface energies are unchecked. So these values are this method's, and aren't known to be a real contact's.", "properties": {}}, "notes": ["every interface is clean and at 0 K; the search lets the outer 3 to 4 Å of each crystal mix, which for a reactive metal can take up most or all of the contact, as that may be only 11 Å thick", "the search is short and can miss the lowest arrangement, and the barriers have no image lowering or band bending", "the k-mesh is shifted to leave out the zone's centre, so states at a band's very edge aren't sampled; a negative barrier means that the Fermi level lies in the band, and its size is rough", "VASP supplied the band edges' small steps from the k-mesh to the true extrema, and the spin–orbit shift"], "caution": "Some of these results are doubtful; see the notes after them.", "electron_barrier_eV": 0.67, "hole_barrier_eV": 0.9, "hse06_band_gap_eV": 1.57, "interface_energy_J_per_m2": -0.08, "interface_energy_with_no_reservoir_J_per_m2": 0.63, "values_are": "means over the cells", "cells_without_a_result": 0, "barrier_standard_error_eV": 0.14, "barrier_standard_error_is": "from the 0.14 eV by which such a contact's cells usually scatter", "chemical_potentials_against_the_elements_eV": {"Al": -0.27, "Sb": -0.27, "Y": -1.08, "In": -0.36}, "cells": [{"contact_face": "(100)", "contact_strains_percent": [-5.3, -5.3], "area_angstrom2": 38.2, "formula": "Al16In16Sb18Y8", "electron_barrier_eV": 0.67, "hole_barrier_eV": 0.9, "interface_energy_J_per_m2": -0.08, "k_mesh": [4, 4, 1], "largest_force_eV_per_angstrom": 0.049, "relaxation_settled": true, "thickest_mixed_layer_angstrom": 0.0, "contact_atoms": 24, "contact_atoms_over_3.6_angstrom_from_the_semiconductors": 20, "structure_from_the_learned_potential": {"lattice_angstrom": [[4.37, 4.37, 0.0], [-4.37, 4.37, 0.0], [-0.004, -4.384, 41.642]], "species": ["In", "In", "In", "In", "Y", "Y", "Sb", "Sb", "Al", "Al", "Sb", "Sb", "Al", "Al", "Sb", "Sb", "Al", "Al", "Sb", "Sb", "Al", "Al", "Sb", "Sb", "Al", "Al", "Sb", "Sb", "Al", "Al", "Sb", "Sb", "Al", "Al", "Sb", "Sb", "Al", "Al", "Sb", "Sb", "Y", "Y", "In", "In", "In", "In", "Y", "Y", "In", "In", "In", "In", "In", "In", "Y", "Y", "In", "In"], "cartesian_positions_angstrom": [[-0.0, 4.384, -16.729], [-0.0, 8.754, -16.729], [2.183, 6.569, -16.698], [2.183, 2.198, -16.698], [-2.185, 4.383, -14.321], [2.185, 4.383, -14.321], [0.001, 6.565, -13.262], [0.001, 2.195, -13.263], [-2.183, 6.557, -11.577], [2.188, 6.557, -11.577], [2.183, 4.372, -10.053], [-2.187, 4.372, -10.052], [-0.002, 4.371, -8.495], [4.367, 4.372, -8.495], [0.001, 2.186, -6.964], [0.0, 6.557, -6.965], [-2.185, 2.185, -5.408], [2.185, 2.185, -5.408], [-2.185, 4.37, -3.863], [2.185, 4.37, -3.863], [0.0, 0.0, -2.318], [0.0, 4.37, -2.318], [0.0, 2.185, -0.772], [0.0, 6.555, -0.772], [2.185, 6.555, 0.772], [2.185, 2.185, 0.772], [-2.185, 4.37, 2.318], [2.185, 4.37, 2.318], [0.0, 0.0, 3.863], [0.0, 4.37, 3.863], [0.0, 2.185, 5.408], [0.0, 6.555, 5.408], [-2.186, 2.185, 6.937], [2.184, 2.184, 6.937], [-2.184, 4.37, 8.491], [2.187, 4.371, 8.491], [0.001, 4.372, 10.015], [0.001, 0.003, 10.015], [-0.0, 2.189, 11.703], [-0.0, 6.559, 11.702], [2.183, 4.37, 12.757], [-2.187, 4.37, 12.757], [-0.004, 4.369, 15.138], [-0.004, 8.739, 15.138], [-2.188, 2.187, 15.172], [2.182, 2.187, 15.172], [-2.186, 4.371, 17.689], [2.184, 4.371, 17.689], [-0.002, 6.557, 17.49], [-0.002, 2.187, 17.49], [2.182, 2.186, 20.044], [-2.19, 2.186, 20.044], [-0.004, 4.368, 20.038], [-0.004, -0.0, 20.038], [-2.186, 4.371, 22.389], [2.184, 4.371, 22.389], [-0.003, 6.558, 22.596], [-0.003, 2.187, 22.596]]}, "structure_relaxed_in_r2scan": {"lattice_angstrom": [[4.37, 4.37, 0.0], [-4.37, 4.37, 0.0], [-0.001, -4.381, 41.476]], "species": ["In", "In", "In", "In", "Y", "Y", "Sb", "Sb", "Al", "Al", "Sb", "Sb", "Al", "Al", "Sb", "Sb", "Al", "Al", "Sb", "Sb", "Al", "Al", "Sb", "Sb", "Al", "Al", "Sb", "Sb", "Al", "Al", "Sb", "Sb", "Al", "Al", "Sb", "Sb", "Al", "Al", "Sb", "Sb", "Y", "Y", "In", "In", "In", "In", "Y", "Y", "In", "In", "In", "In", "In", "In", "Y", "Y", "In", "In"], "cartesian_positions_angstrom": [[-0.001, 4.383, -16.766], [-0.001, 8.753, -16.766], [2.184, 6.567, -16.666], [2.184, 2.197, -16.666], [-2.185, 4.382, -14.358], [2.185, 4.382, -14.358], [0.001, 6.565, -13.248], [0.001, 2.195, -13.248], [-2.185, 6.562, -11.567], [2.185, 6.562, -11.567], [2.185, 4.376, -10.034], [-2.185, 4.376, -10.034], [-0.0, 4.374, -8.49], [4.37, 4.374, -8.49], [-0.0, 2.188, -6.947], [-0.0, 6.558, -6.947], [-2.185, 2.185, -5.408], [2.185, 2.185, -5.408], [-2.185, 4.37, -3.863], [2.185, 4.37, -3.863], [0.0, 0.0, -2.318], [0.0, 4.37, -2.318], [0.0, 2.185, -0.772], [0.0, 6.555, -0.772], [2.185, 6.555, 0.772], [2.185, 2.185, 0.772], [-2.185, 4.37, 2.318], [2.185, 4.37, 2.318], [0.0, 0.0, 3.863], [0.0, 4.37, 3.863], [0.0, 2.185, 5.408], [0.0, 6.555, 5.408], [-2.185, 2.184, 6.952], [2.185, 2.184, 6.952], [-2.185, 4.369, 8.498], [2.186, 4.369, 8.498], [0.0, 4.37, 10.033], [0.0, 0.0, 10.033], [-0.001, 2.185, 11.719], [-0.001, 6.555, 11.719], [2.184, 4.369, 12.842], [-2.187, 4.369, 12.842], [-0.002, 4.37, 15.158], [-0.002, 8.74, 15.158], [-2.187, 2.185, 15.262], [2.183, 2.185, 15.262], [-2.187, 4.371, 17.719], [2.183, 4.371, 17.719], [-0.002, 6.556, 17.434], [-0.002, 2.186, 17.434], [2.183, 2.186, 20.011], [-2.187, 2.186, 20.011], [-0.002, 4.371, 19.98], [-0.002, 0.001, 19.98], [-2.187, 4.37, 22.268], [2.183, 4.37, 22.268], [-0.002, 6.556, 22.551], [-0.002, 2.186, 22.551]]}}], "notes_on_the_results": {"notes": ["in cell 1 the two interfaces together are rich in the semiconductor's anions, as the search could choose among a face's endings and add atoms; a real contact with fewer to draw on could have another barrier", "a negative interface energy may mean that the two crystals gain by reacting, or may come from where a free chemical potential was put in its range. The barrier is that of the arrangements found, and another search could give a different one", "the search could add or remove atoms at the chemical potentials given, as if from a reservoir, and the interface energy includes what that gained; had the two crystals been their only source, with pure elements left over, the same cells would give 0.63 J/m², or less if those elements reacted in turn"]}, "run_times": ["structure search with the learned potential PET-MAD (58 atoms): 393 s on 16 vCPUs (AMD EPYC).", "r²SCAN relaxation in our DFT code (58 atoms): 28 s on 16 vCPUs (AMD EPYC).", "r²SCAN single point in our DFT code (58 atoms): 85 s on 16 vCPUs (AMD EPYC)."]}